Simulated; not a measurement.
{"formula": "Ba2GaSnP", "space_group": "P2_1/m", "property": "band gap", "method": {"name": "HSE06, without phonons or spin–orbit coupling, but for the values that name the coupling", "program": "dft"}, "notes": ["HSE06's band edges were sought on its k-mesh, at points where the ground state's bands lie at or near their edges, and where its own levels pointed to a narrower gap. So a place that symmetry doesn't fix is usually taken from those bands, and is only rough.", "The change that spin–orbit coupling makes to the gap is from HSE06 made self-consistent with it.", "Coordinates of k are in the reciprocal axes of the conventional cell."], "caution": "The crystal's structure or ground state is in some doubt; see the notes after the results.", "structure": {"cell": {"a": 7.852, "b": 4.573, "c": 10.045, "beta": 107.56}, "sites": [["Ba", "2e", 0.1965, 0.25, 0.3975], ["Ba", "2e", 0.233, 0.25, 0.9675], ["Ga", "2e", 0.5208, 0.25, 0.7411], ["Sn", "2e", 0.6711, 0.25, 0.3001], ["P", "2e", 0.8254, 0.25, 0.8263]], "relaxed_in": "r²SCAN+rVV10", "starting_structure": "a calculated one from the Alexandria database"}, "values": {"band_gap_eV": 0.24, "gap_type": "indirect", "valence_top_at": "Γ", "conduction_bottom_at": "near k = (0.35, 0.44, −0.28)", "least_direct_gap_eV": 0.59, "least_direct_gap_at": "Γ", "band_gap_with_spin_orbit_eV": 0.23, "least_direct_gap_with_spin_orbit_eV": 0.6}, "ground_state": {"method": "r²SCAN+rVV10", "program": "dft", "energy_above_hull_meV_per_atom": 10, "band_gap_eV": 0.0, "band_gap_with_spin_orbit_eV": 0.0, "magnetic_order": "none"}, "notes_on_the_results": {"notes": ["The remaining notes are on the crystal's structure and ground state.", "The ground state's bands, in r²SCAN+rVV10, touch or overlap only slightly, and that functional can close a real gap."], "on_the_method": {"known_error": "In our tests on 27 semiconductors to which it gave under 1 eV, HSE06 missed the measured gap by 0.2 eV on average."}}, "run_times": {"this_property": ["HSE06 single point with band energies, 10 runs (10 atoms): from 14 s (12 k-points, bands at 5 k-points) to 41 s (50 k-points, bands at 11 k-points) on 16 vCPUs (AMD EPYC), summing to 4.7 min.", "HSE06+SOC single point with band energies, 4 runs (10 atoms, 30 k-points): from 99 s (bands at 1 k-point) to 2.5 min (bands at 14 k-points) on 32 vCPUs (AMD EPYC), summing to 8.2 min.", "Together these used 5.6 vCPU-hours."]}}